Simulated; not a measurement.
{"formula": "LaZn5", "space_group": "P6/mmm", "property": "surface energy and work function", "of": {"face": "(1 0 -1 0)", "terminations": ["LaZn, with Zn at 1.57 Å beneath it as cut", "Zn, with 2 Zn at 0.78 Å beneath it as cut"]}, "method": {"name": "r²SCAN on a slab", "program": "dft", "known_error": "In our r²SCAN tests, work functions were 0.2 eV too low on average and up to 0.7 (37 faces of 16 crystals), and five elements' mean surface energies within 21% of measurement; compounds' are untested."}, "notes": ["The surface stress is rough: in our test on one face of a metal, it went from 0.8 to 1.9 N/m with the mesh and the thickness.", "The cut breaks 30.7 La–Zn (3.13 to 3.43 Å) and 21.9 Zn–Zn (2.62 to 3.13 Å) bonds per nm², for the two new faces together.", "The slab's two sides differ, so its energy and stress are their means, and any pair of numbers is in the order of the terminations.", "The slab is bare and stoichiometric. A learned potential (PET-OMat) chose its cut and starting positions, from which r²SCAN relaxed it, with its middle held. A reconstruction may have been missed, and no other thickness was tried."], "caution": "Some of these results are doubtful; see the notes after them.", "structure": {"cell": {"a": 5.423, "c": 4.205}, "sites": [["La", "1a", 0, 0, 0], ["Zn", "2c", "1/3", "2/3", 0], ["Zn", "3g", 0.5, 0, 0.5]], "relaxed_in": "r²SCAN", "starting_structure": "a measured one from the Crystallography Open Database", "slab": {"atoms": 18, "thickness_A": 14.1, "surface_cell": {"a": 4.2, "b": 5.42, "gamma": 90.0}}}, "values": {"mean_surface_energy_J_per_m2": 1.12, "work_function_eV": [3.04, 4.13], "mean_tensile_surface_stress_averaged_over_directions_N_per_m": 1.4, "outer_atoms_move_out_from_slab_middle_A": [{"Zn": -0.1, "La": -0.1}, {"Zn": -0.12}]}, "ground_state": {"method": "r²SCAN", "program": "dft", "energy_above_hull_meV_per_atom": 1, "magnetic_order": "none"}, "notes_on_the_results": {"notes": ["Relaxing moves Zn atoms by up to 1.0 Å, so the values are of a face that has rearranged, and may no longer end as it was cut.", "Another cut of this face gives 1.2 J/m², as the mean of its two sides.", "The remaining notes are on the crystal's structure and ground state.", "Learned potentials relaxed some other structures of this formula and put them higher, and DFT didn't calculate them, so one may still be lower."]}, "run_times": {"this_property": ["The learned potential PET-OMat, first guess at the structure, which DFT may not use (6 atoms): 7 s on 4 vCPUs (AMD EPYC).", "The learned potential PET-OMat, screening and relaxations of candidate slabs, 3 runs (at most 112 atoms): from 48 s (1 face) to 3.2 min (12 faces) on 16 vCPUs (AMD EPYC), summing to 4.9 min.", "r²SCAN relaxation in a fixed cell, 6 runs (cell with vacuum): from 23 s (24 atoms, 49 k-points, 4 steps) to 3.4 min (60 atoms, 24 k-points, 5 steps) on 16 vCPUs (AMD EPYC), summing to 8.7 min.", "r²SCAN single point, 8 runs: from 17 s (24 atoms, 100 k-points, cell with vacuum) to 8.9 min (60 atoms, 48 k-points, cell with vacuum) on 16 vCPUs (AMD EPYC), summing to 17 min.", "r²SCAN single point, 3 runs (6 atoms): from 15 s (1,600 k-points) to 45 s (2,100 k-points) on 4 vCPUs (AMD EPYC), summing to 93 s.", "Together these used 8.2 vCPU-hours.", "These runs were for 6 cuts of its faces together."]}}